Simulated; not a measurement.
{"material": "amorphous SiO₂/largely crystalline HfO₂ with an oxide layer of 75% Ba and 25% Ta", "family": "dipole layers between amorphous silica and largely crystalline hafnia", "design": {"dopant": "Ta", "codopant": "Ba", "share": 75}, "added_cations_1e14_per_cm2": {"Ba": 5.44, "Ta": 1.81}, "method": "Learned potentials made this structure. NEP89 quenched the two films, and PET-MAD relaxed them, and then, with every mass set to 25 u, melted the middle of the stack at 5000 K, held it at 3200 K for 4.5 ps, cooled it to 1400 K in 9 ps and then to 100 K, and relaxed it. r²SCAN at 500 eV (PAW, Γ point, dipole correction) then relaxed it for up to 12 steps, towards 0.12 eV/Å. Atoms tagged 0 stayed where the potentials put them, and those tagged 2 moved as one body. The undoped stacks' and crystalline oxides' values were calculated beforehand in the DFT code, with the same PAW files. A threshold shift is the vacuum step of a blank, which is the same stack with a layer of HfO₂, less this stack's.", "check_against_measurements": "This method missed its check: for six elements, differences between mean shifts were 0.32 V off, where 0.25 was allowed and predicting no change gives 0.44. That supports a large change's direction, and not its size. The other quantities are unchecked. No measured shift was compared for Ba.", "limits": "There is no silicon channel, gate metal or fixed charge, and the layer was put at the interface by hand. The potentials have no explicit long-range electrostatics. PET-MAD's energies favour large dipoles more than r²SCAN's do, so it probably exaggerates differences between layers. The slab's free faces can set its gap. The melt's height is fixed by an assumed volume for each oxide, which the added thickness mostly repeats.", "note": "This is one small glass. Its step scatters from glass to glass by 0.6 to 1.2 V, depending on the layer, so only the mean of many is a prediction. A state's shares are as the DFT code divides it among the atoms, and another division would give other shares.", "zero_of_the_shifts": "The blank only adds HfO₂ to HfO₂, which should shift nothing, yet its vacuum step lies 0.26 ± 0.05 V from that of the stack with no layer, for an unknown cause. So the zero of these shifts is unsure by about that much, and those from the blank were mostly more negative than the measured ones.", "threshold_shift_of_all_cells_V": {"mean": -1.09, "standard_error": 0.079, "cells": 127, "mean_from_the_stack_with_no_layer": -0.825}, "r2SCAN": {"vacuum_step_hafnia_less_silica_eV": -1.215, "slab_gap_eV": 3.7, "highest_filled_state_shares": {"O": 0.95, "Si": 0.0, "Hf": 0.04, "Ba": 0.0, "Ta": 0.0}, "lowest_empty_state_shares": {"O": 0.45, "Si": 0.0, "Hf": 0.55, "Ba": 0.0, "Ta": 0.0}, "threshold_shift_V": -0.46, "largest_force_left_eV_per_angstrom": 0.083, "dopants": {"Ba": {"effective_coordination_number": 5.96, "oxygen_bond_angstrom": 2.768, "share_of_its_oxygens_on_Si": 0.62, "share_of_its_oxygens_on_Hf": 0.45}, "Ta": {"effective_coordination_number": 4.97, "oxygen_bond_angstrom": 1.949, "share_of_its_oxygens_on_Si": 0.55, "share_of_its_oxygens_on_Hf": 0.45}}, "Si_O_Si_bridges": 40, "oxygens_on_one_Si": 16, "O_O_bonds": 0}, "structure_from_the_learned_potentials": {"cell_angstrom": [10.5, 10.5, 30.0], "elements": "O O O Si O O O Si Si Si O O O O Si O O O O O O O O O O Si Si O O O Si Si O Si O O Si O O O Si Si Si O Si O O Si O O O O O O O O Si O Si O O Si Si O Si O Si Si O Si O O O Hf O O Hf O O Hf O O O Hf O O Hf Hf Hf O O Hf Hf O O O Hf Hf O O O O O O O Hf O Hf Hf Hf O O O O O O O Hf O O Hf O O Hf O Hf O O O Hf Hf O Hf O O O O O O O O Hf Hf O Ba Ba Ba Ba O Ba O O O Ta O O O O Ba Ta O O O", "tags": "1001110110101101100000101001101011100010000010100111001000101100001101112212211111121222211122112122221221111212122211112211211111112121122221211111111111111111111", "positions_angstrom": [[1.992, 2.633, 12.587], [8.244, 7.063, 5.257], [1.873, 1.411, 7.076], [4.244, 5.761, 14.296], [3.466, 5.98, 12.841], [2.386, 6.398, 10.302], [1.326, 9.439, 7.345], [6.209, 5.124, 10.601], [9.896, 2.704, 9.727], [7.905, 9.722, 8.552], [6.789, 3.723, 14.398], [9.821, 8.393, 6.535], [1.582, 8.965, 14.483], [1.856, 7.406, 17.534], [4.308, 3.884, 6.465], [3.249, 0.35, 11.891], [5.636, 3.635, 10.173], [9.495, 9.501, 8.882], [7.973, 9.884, 5.341], [5.726, 4.216, 5.742], [7.394, 2.097, 5.609], [3.8, 10.243, 7.57], [4.652, 2.369, 12.685], [7.485, 3.846, 7.658], [7.293, 5.71, 9.515], [7.238, 3.66, 6.045], [0.405, 1.994, 6.825], [0.924, 2.715, 10.256], [7.015, 4.955, 11.993], [1.698, 5.361, 7.812], [3.609, 6.678, 11.388], [2.68, 9.256, 8.193], [3.111, 3.922, 10.544], [2.554, 9.523, 11.308], [8.918, 2.059, 10.797], [7.784, 0.582, 7.671], [1.443, 4.853, 6.281], [3.001, 4.612, 5.771], [5.842, 6.153, 14.058], [8.394, 4.509, 5.267], [8.338, 4.94, 8.516], [3.43, 1.327, 7.465], [1.965, 6.646, 8.751], [0.536, 7.417, 8.808], [0.437, 9.495, 13.462], [4.382, 4.26, 8.069], [9.426, 4.292, 9.511], [0.031, 8.687, 7.938], [7.431, 8.528, 7.513], [2.375, 9.677, 9.719], [3.56, 8.286, 11.606], [1.946, 0.713, 18.74], [0.649, 3.451, 6.188], [0.347, 5.81, 5.478], [7.084, 9.734, 9.887], [4.195, 2.248, 6.378], [9.213, 5.822, 5.793], [9.158, 5.789, 7.42], [7.072, 5.158, 13.65], [9.852, 1.128, 5.945], [0.298, 0.536, 14.064], [3.225, 1.635, 12.872], [8.248, 0.815, 6.117], [3.086, 7.684, 8.132], [8.273, 8.459, 6.098], [10.147, 2.132, 8.221], [6.732, 8.267, 17.543], [4.173, 3.412, 9.438], [3.798, 1.894, 8.938], [1.681, 3.649, 11.322], [6.127, 9.786, 17.352], [5.005, 6.195, 10.711], [9.256, 1.019, 22.468], [5.332, 9.855, 23.168], [5.043, 6.246, 20.811], [4.058, 2.713, 24.366], [5.531, 6.176, 22.856], [3.998, 8.717, 18.812], [9.566, 7.941, 22.071], [10.433, 2.887, 17.705], [9.75, 1.019, 18.505], [10.279, 7.866, 18.938], [1.061, 9.344, 11.924], [2.952, 7.738, 24.112], [1.81, 6.89, 21.065], [1.164, 4.389, 22.673], [5.425, 2.642, 22.826], [7.886, 0.976, 24.004], [0.494, 6.385, 22.656], [5.524, 7.188, 17.277], [3.319, 9.58, 16.371], [2.373, 1.129, 20.629], [2.712, 4.392, 23.975], [3.513, 9.693, 24.561], [8.903, 3.648, 22.119], [7.466, 6.686, 21.776], [0.093, 2.587, 22.933], [1.764, 0.157, 15.651], [6.131, 8.124, 23.657], [6.98, 5.963, 24.353], [3.918, 4.296, 22.33], [6.446, 4.361, 22.449], [9.277, 2.876, 16.216], [8.846, 9.497, 23.966], [1.257, 8.333, 23.203], [7.921, 4.651, 20.507], [4.281, 1.12, 19.419], [0.414, 9.873, 18.883], [4.199, 4.504, 19.97], [8.107, 7.597, 23.527], [4.266, 4.008, 18.02], [9.254, 2.646, 24.485], [2.77, 3.054, 19.887], [1.581, 2.722, 24.538], [1.682, 6.147, 24.417], [1.236, 0.73, 22.997], [0.495, 4.775, 17.993], [5.677, 10.202, 19.357], [6.145, 3.902, 19.938], [9.63, 8.585, 13.51], [10.343, 9.826, 22.404], [3.985, 7.766, 22.454], [8.88, 3.295, 19.327], [3.445, 2.235, 17.89], [6.269, 0.033, 24.743], [1.027, 6.232, 19.214], [3.127, 6.062, 19.196], [0.511, 1.989, 20.922], [9.964, 5.84, 20.694], [3.673, 7.653, 20.479], [8.89, 1.463, 20.282], [7.129, 0.977, 19.701], [8.018, 4.289, 23.851], [4.95, 2.034, 16.465], [6.549, 0.914, 22.439], [9.4, 9.874, 20.465], [1.473, 9.776, 20.767], [6.779, 2.728, 24.334], [9.41, 6.022, 23.863], [3.935, 0.916, 22.49], [4.137, 6.004, 24.375], [8.649, 7.579, 20.16], [2.811, 1.112, 24.136], [5.202, 9.354, 21.098], [9.822, 3.055, 13.603], [6.64, 4.614, 17.217], [9.661, 6.785, 11.595], [10.204, 7.19, 15.809], [4.228, 4.213, 14.748], [8.211, 0.249, 16.045], [8.027, 8.067, 16.642], [6.524, 1.146, 14.248], [1.682, 2.151, 16.715], [3.588, 7.882, 17.039], [7.937, 6.008, 19.08], [3.3, 1.272, 14.452], [7.092, 8.47, 19.172], [0.374, 9.857, 16.836], [6.668, 1.068, 11.384], [5.234, 2.41, 14.631], [0.723, 4.756, 11.95], [3.633, 6.757, 15.419], [8.58, 5.612, 13.934]]}, "structure_after_r2SCAN": {"cell_angstrom": [10.5, 10.5, 30.0], "elements": "O O O Si O O O Si Si Si O O O O Si O O O O O O O O O O Si Si O O O Si Si O Si O O Si O O O Si Si Si O Si O O Si O O O O O O O O Si O Si O O Si Si O Si O Si Si O Si O O O Hf O O Hf O O Hf O O O Hf O O Hf Hf Hf O O Hf Hf O O O Hf Hf O O O O O O O Hf O Hf Hf Hf O O O O O O O Hf O O Hf O O Hf O Hf O O O Hf Hf O Hf O O O O O O O O Hf Hf O Ba Ba Ba Ba O Ba O O O Ta O O O O Ba Ta O O O", "tags": "1001110110101101100000101001101011100010000010100111001000101100001101112212211111121222211122112122221221111212122211112211211111112121122221211111111111111111111", "positions_angstrom": [[2.104, 2.553, 12.526], [8.244, 7.063, 5.257], [1.873, 1.411, 7.076], [4.418, 5.61, 14.219], [3.566, 5.894, 12.814], [2.402, 6.352, 10.29], [1.326, 9.439, 7.345], [6.257, 5.118, 10.55], [10.004, 2.742, 9.721], [7.905, 9.722, 8.552], [7.009, 3.638, 14.276], [9.821, 8.393, 6.535], [1.888, 8.847, 14.291], [2.284, 7.429, 17.602], [4.308, 3.884, 6.465], [3.293, 0.269, 11.851], [5.722, 3.621, 10.098], [9.495, 9.501, 8.882], [7.973, 9.884, 5.341], [5.726, 4.216, 5.742], [7.394, 2.097, 5.609], [3.8, 10.243, 7.57], [4.783, 2.283, 12.54], [7.485, 3.846, 7.658], [7.305, 5.753, 9.467], [7.238, 3.66, 6.045], [0.405, 1.994, 6.825], [1.062, 2.841, 10.135], [7.116, 4.904, 11.898], [1.698, 5.361, 7.812], [3.65, 6.612, 11.365], [2.68, 9.256, 8.193], [3.247, 3.937, 10.588], [2.594, 9.452, 11.278], [9.138, 2.065, 10.864], [7.784, 0.582, 7.671], [1.443, 4.853, 6.281], [3.001, 4.612, 5.771], [5.991, 6.06, 13.957], [8.394, 4.509, 5.267], [8.338, 4.94, 8.516], [3.43, 1.327, 7.465], [1.965, 6.646, 8.751], [0.536, 7.417, 8.808], [0.629, 9.415, 13.435], [4.382, 4.26, 8.069], [9.421, 4.292, 9.517], [0.031, 8.687, 7.938], [7.431, 8.528, 7.513], [2.386, 9.671, 9.706], [3.592, 8.216, 11.572], [2.495, 0.359, 18.558], [0.649, 3.451, 6.188], [0.347, 5.81, 5.478], [7.081, 9.715, 9.879], [4.195, 2.248, 6.378], [9.213, 5.822, 5.793], [9.158, 5.789, 7.42], [7.234, 5.089, 13.547], [9.852, 1.128, 5.945], [0.567, 0.443, 14.054], [3.358, 1.57, 12.79], [8.248, 0.815, 6.117], [3.086, 7.684, 8.132], [8.273, 8.459, 6.098], [10.147, 2.132, 8.221], [7.187, 8.028, 17.358], [4.228, 3.398, 9.431], [3.798, 1.894, 8.938], [1.8, 3.64, 11.321], [6.617, 9.562, 17.178], [5.049, 6.171, 10.672], [9.781, 0.734, 22.298], [5.858, 9.57, 22.998], [5.55, 5.971, 20.635], [4.584, 2.428, 24.196], [6.057, 5.891, 22.686], [4.536, 8.528, 18.686], [10.074, 7.666, 21.893], [10.809, 2.712, 17.558], [10.33, 0.798, 18.371], [10.678, 7.574, 18.766], [1.083, 9.254, 11.849], [3.477, 7.453, 23.942], [2.355, 6.576, 20.915], [1.689, 4.104, 22.503], [5.951, 2.358, 22.656], [8.411, 0.691, 23.834], [1.02, 6.1, 22.486], [5.949, 6.985, 17.072], [3.724, 9.397, 16.204], [2.896, 0.819, 20.441], [3.237, 4.106, 23.805], [4.038, 9.408, 24.391], [9.42, 3.359, 21.945], [7.975, 6.388, 21.613], [0.619, 2.302, 22.762], [2.13, -0.021, 15.55], [6.657, 7.839, 23.487], [7.506, 5.678, 24.183], [4.444, 4.011, 22.16], [6.972, 4.076, 22.279], [9.584, 2.741, 16.12], [9.371, 9.212, 23.796], [1.783, 8.048, 23.033], [8.39, 4.375, 20.362], [4.802, 0.888, 19.241], [0.914, 9.566, 18.697], [4.679, 4.253, 19.781], [8.632, 7.312, 23.357], [4.758, 3.753, 17.852], [9.78, 2.361, 24.315], [3.253, 2.782, 19.702], [2.106, 2.436, 24.368], [2.208, 5.862, 24.247], [1.761, 0.445, 22.827], [0.975, 4.594, 17.802], [6.2, 9.976, 19.2], [6.623, 3.622, 19.784], [9.796, 8.568, 13.633], [10.869, 9.541, 22.234], [4.511, 7.481, 22.284], [9.395, 3.046, 19.182], [3.876, 1.996, 17.746], [6.795, -0.252, 24.573], [1.507, 6.005, 19.078], [3.647, 5.851, 18.967], [1.055, 1.701, 20.765], [10.472, 5.571, 20.529], [4.197, 7.396, 20.317], [9.435, 1.191, 20.123], [7.668, 0.721, 19.551], [8.543, 4.004, 23.681], [5.316, 1.803, 16.263], [7.074, 0.629, 22.269], [9.93, 9.611, 20.289], [1.992, 9.468, 20.6], [7.305, 2.443, 24.164], [9.936, 5.737, 23.693], [4.461, 0.631, 22.32], [4.662, 5.719, 24.205], [9.106, 7.305, 19.998], [3.337, 0.827, 23.966], [5.747, 9.086, 20.93], [9.897, 2.914, 13.495], [7.134, 4.357, 17.061], [9.75, 6.739, 11.635], [10.732, 7.006, 15.755], [4.433, 4.048, 14.604], [8.589, -0.095, 15.658], [8.464, 7.789, 16.449], [6.82, 1.086, 13.965], [2.057, 1.922, 16.641], [4.027, 7.735, 16.953], [8.4, 5.728, 18.938], [3.541, 1.166, 14.348], [7.57, 8.204, 18.982], [0.742, 9.588, 16.666], [6.797, 1.157, 11.236], [5.49, 2.281, 14.457], [0.839, 4.717, 11.991], [3.811, 6.544, 15.396], [8.743, 5.537, 13.804]]}, "run_times": ["melt and quench of 2 cells with the learned potential PET-MAD, 64 runs (163 atoms): 2,052 to 5,131 s each on 4 vCPUs (AMD EPYC, Intel Xeon).", "r²SCAN relaxation, 128 runs (163 atoms): 124 to 1,197 s each on 16 vCPUs (AMD EPYC, Intel Xeon).", "HSE06 single point, 4 runs (163 atoms): 412 to 1,347 s each on 16 vCPUs (AMD EPYC, Intel Xeon)."]}